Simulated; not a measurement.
{"material": "TiAl on InAs(001)", "family": "semiconductors under one contact", "design": {"semiconductor": "InAs", "face": "(001)", "contact": "TiAl"}, "name": "TiAl on InAs(001)", "semiconductor": "InAs", "semiconductor_face": "(001)", "contact": "TiAl", "contact_structure": "L1₀", "contact_space_group": "P4/mmm", "spin": "none, so any magnetic order is left out", "terminating_element": null, "segregated_element": null, "method": "Periodic cells of alternating semiconductor and contact, each with two interfaces and its own orientation of the contact, which takes the strain. The learned potential PET-MAD chose each cell's endings and arrangement. Our DFT code then relaxed all but the semiconductor's middle in r²SCAN (PAW, 480 eV). A barrier joins r²SCAN's Fermi level to the bulk's HSE06 band edges through the electrostatic potential in that middle, with spin–orbit coupling in the valence edge. It and the interface energy are means of the cell's two interfaces. The interface energy is against the bulk semiconductor and the strained contact, whose strain energy is the learned potential's, at the chemical potentials given, which are in the middle of any range that is left free, and against the pure element for any added atoms. That with no reservoir has each cell at the potentials that favour it least, of those that the two crystals allow. A relaxation has settled once its forces are under 0.12 eV/Å and the next step promises under 0.03 eV, or once they are under 0.35 eV/Å and two steps have gained under 0.03 eV.", "check_against_measurements": {"summary": "The calculated electron barriers were compared with 84 published values, for cleanly laid metals and a few silicides on 16 semiconductors, and their difference between two semiconductors under one contact was 0.42 eV off (root mean square), or 0.38 eV without two partly finished cases. Diamond, SiC, GaN and ZnO were then set aside, as their barriers had been 0.6 to 1.2 eV off in separate checks of changing the contact, and on the other eleven it was 0.30 eV off, against 0.58 eV for predicting none, with barriers that were 0.16 eV too low on average, and nearly 0.4 eV on ZnS, ZnTe and CdTe. The difference between two contacts on one III–V crystal was worse than predicting none, and so was that between two nitrides or other such compounds on Si or Ge. On Ge, counting a later comparison, six of the seven contacts that were calculated under 0.35 eV measure 0.49 to 0.60. The ordered alloys, InAs, GaSb, AlSb, AlP, BP, BAs, BeTe, CdSe, the polar faces of CdS, compound contacts on any of these but Si and Ge, hole barriers, interface energies and the effect of changing the face are unchecked.", "properties": {"electron barrier": {"bar": "missed, with an error in a change of 0.42 eV, against a bar of 0.40 and 1.50 for predicting no change, once two partly finished cases are counted", "least_change_taken_as_resolved": "0.45 eV"}}, "failed": {"a barrier's change between two contacts on one III–V crystal": "an error in a change of 0.22 eV, against a bar of 0.40 and 0.17 for predicting no change", "a barrier's change between two nitrides or other such compounds on Si or Ge": "an error in a change of 0.36 eV, against a bar of 0.40 and 0.26 for predicting no change"}}, "notes": ["arsenic's chemical potential is against its layers as r²SCAN relaxed them, which lie much further apart than in grey arsenic", "every interface is clean and at 0 K; the search lets the outer 3 to 4 Å of each crystal mix, which for a reactive metal can take up most or all of the contact, as that may be only 11 Å thick", "the search is short and can miss the lowest arrangement, and the barriers have no image lowering or band bending", "the k-mesh is shifted to leave out the zone's centre, so states at a band's very edge aren't sampled; a negative barrier means that the Fermi level lies in the band, and its size is rough", "VASP supplied the band edges' small steps from the k-mesh to the true extrema, and the spin–orbit shift"], "caution": "Some of these results are doubtful; see the notes after them.", "electron_barrier_eV": -0.52, "hole_barrier_eV": 0.77, "hse06_band_gap_eV": 0.25, "interface_energy_J_per_m2": 0.31, "interface_energy_with_no_reservoir_J_per_m2": 1.06, "values_are": "means over the cells", "cells_without_a_result": 0, "barrier_standard_error_eV": 0.15, "barrier_standard_error_is": "from these cells' scatter", "chemical_potentials_against_the_elements_eV": {"In": -0.39, "As": -0.39, "Ti": -0.45, "Al": -0.45}, "cells": [{"contact_face": "(001)", "contact_strains_percent": [-2.8, -2.8], "area_angstrom2": 37.3, "formula": "Al15As20In16Ti22", "electron_barrier_eV": -0.78, "hole_barrier_eV": 1.03, "interface_energy_J_per_m2": 0.28, "k_mesh": [4, 4, 1], "largest_force_eV_per_angstrom": 0.061, "relaxation_settled": true, "thickest_mixed_layer_angstrom": 0.8, "contact_atoms": 37, "contact_atoms_over_3.6_angstrom_from_the_semiconductors": 25, "structure_from_the_learned_potential": {"lattice_angstrom": [[4.319, 4.319, 0.0], [-4.319, 4.319, 0.0], [-2.967, -0.296, 41.023]], "species": ["Al", "Al", "Al", "Al", "Al", "Ti", "Ti", "Ti", "Ti", "Ti", "As", "As", "As", "In", "Ti", "In", "As", "As", "In", "In", "As", "As", "In", "In", "As", "As", "In", "In", "As", "As", "In", "In", "As", "As", "In", "In", "As", "As", "In", "In", "As", "As", "In", "Ti", "In", "As", "As", "As", "Ti", "Ti", "Ti", "Ti", "Ti", "Al", "Al", "Al", "Al", "Al", "Ti", "Ti", "Ti", "Ti", "Ti", "Al", "Al", "Al", "Al", "Al", "Ti", "Ti", "Ti", "Ti", "Ti"], "cartesian_positions_angstrom": [[1.769, 5.098, -17.084], [-0.834, 5.954, -17.083], [0.892, 2.484, -17.078], [0.04, 8.553, -17.074], [-1.71, 3.37, -17.065], [0.048, 4.24, -15.053], [2.646, 3.337, -15.022], [-0.886, 1.656, -14.963], [0.907, 6.811, -14.954], [-2.565, 5.092, -14.899], [0.878, 2.63, -13.254], [4.154, 4.259, -13.129], [-0.564, 5.744, -13.051], [-1.853, 3.237, -12.549], [1.8, 4.811, -12.497], [2.229, 2.219, -10.873], [-2.156, 4.139, -9.976], [2.154, 4.649, -9.93], [-0.002, 4.296, -8.4], [4.315, 4.293, -8.4], [0.02, 2.138, -6.893], [-0.016, 6.458, -6.89], [-2.16, 2.16, -5.344], [2.16, 2.16, -5.344], [-2.16, 4.319, -3.818], [2.16, 4.319, -3.818], [4.319, 4.319, -2.29], [0.0, 4.319, -2.29], [0.0, 2.16, -0.764], [0.0, 6.478, -0.764], [-2.16, 2.16, 0.764], [2.16, 2.16, 0.764], [-2.16, 4.319, 2.29], [2.16, 4.319, 2.29], [4.319, 4.319, 3.818], [0.0, 4.319, 3.818], [0.0, 2.16, 5.344], [0.0, 6.478, 5.344], [2.163, 6.48, 6.854], [-2.156, 6.489, 6.855], [1.813, 4.32, 8.391], [-2.002, 4.329, 8.428], [-0.077, 0.088, 9.343], [1.656, 3.978, 10.962], [-1.09, 4.637, 10.993], [0.727, 1.613, 11.515], [2.205, 6.329, 11.59], [-0.487, 7.373, 11.723], [-2.94, 3.928, 13.36], [-0.339, 3.087, 13.412], [0.496, 5.611, 13.428], [3.133, 4.826, 13.487], [-2.089, 6.544, 13.522], [-1.217, 4.785, 15.53], [-2.079, 2.217, 15.538], [-0.33, 7.388, 15.542], [0.518, 1.343, 15.547], [1.374, 3.946, 15.55], [3.114, 4.8, 17.633], [-2.076, 6.522, 17.624], [-2.936, 3.93, 17.647], [0.518, 5.662, 17.639], [-0.349, 3.074, 17.642], [0.52, 1.342, 19.743], [-0.346, 7.388, 19.743], [-1.21, 4.798, 19.745], [-2.072, 2.206, 19.745], [1.382, 3.932, 19.74], [3.106, 4.795, 21.838], [-2.068, 6.527, 21.844], [-2.938, 3.934, 21.86], [0.52, 5.659, 21.846], [-0.342, 3.064, 21.852]]}, "structure_relaxed_in_r2scan": {"lattice_angstrom": [[4.319, 4.319, 0.0], [-4.319, 4.319, 0.0], [-2.973, -0.291, 40.917]], "species": ["Al", "Al", "Al", "Al", "Al", "Ti", "Ti", "Ti", "Ti", "Ti", "As", "As", "As", "In", "Ti", "In", "As", "As", "In", "In", "As", "As", "In", "In", "As", "As", "In", "In", "As", "As", "In", "In", "As", "As", "In", "In", "As", "As", "In", "In", "As", "As", "In", "Ti", "In", "As", "As", "As", "Ti", "Ti", "Ti", "Ti", "Ti", "Al", "Al", "Al", "Al", "Al", "Ti", "Ti", "Ti", "Ti", "Ti", "Al", "Al", "Al", "Al", "Al", "Ti", "Ti", "Ti", "Ti", "Ti"], "cartesian_positions_angstrom": [[1.771, 5.099, -17.065], [-0.83, 5.954, -17.068], [0.889, 2.473, -17.061], [0.046, 8.551, -17.063], [-1.699, 3.366, -17.04], [0.064, 4.236, -15.054], [2.651, 3.325, -15.031], [-0.883, 1.644, -14.962], [0.898, 6.838, -14.962], [-2.547, 5.088, -14.923], [0.89, 2.609, -13.257], [4.14, 4.252, -13.102], [-0.512, 5.739, -13.051], [-1.838, 3.223, -12.593], [1.805, 4.78, -12.499], [2.27, 2.228, -10.887], [-2.161, 4.138, -9.978], [2.147, 4.672, -9.91], [-0.006, 4.296, -8.404], [4.313, 4.292, -8.407], [0.014, 2.138, -6.874], [-0.018, 6.458, -6.868], [-2.16, 2.16, -5.344], [2.16, 2.16, -5.344], [-2.16, 4.319, -3.818], [2.16, 4.319, -3.818], [4.319, 4.319, -2.29], [0.0, 4.319, -2.29], [0.0, 2.16, -0.764], [0.0, 6.478, -0.764], [-2.16, 2.16, 0.764], [2.16, 2.16, 0.764], [-2.16, 4.319, 2.29], [2.16, 4.319, 2.29], [4.319, 4.319, 3.818], [0.0, 4.319, 3.818], [0.0, 2.16, 5.344], [0.0, 6.478, 5.344], [2.162, 6.477, 6.882], [-2.157, 6.478, 6.881], [1.791, 4.311, 8.388], [-2.0, 4.322, 8.454], [-0.087, 0.121, 9.369], [1.684, 3.973, 10.98], [-1.073, 4.655, 11.068], [0.727, 1.655, 11.538], [2.213, 6.309, 11.587], [-0.464, 7.379, 11.744], [-2.944, 3.942, 13.406], [-0.372, 3.073, 13.447], [0.502, 5.606, 13.45], [3.14, 4.824, 13.518], [-2.09, 6.555, 13.543], [-1.219, 4.791, 15.532], [-2.084, 2.219, 15.555], [-0.327, 7.38, 15.552], [0.512, 1.342, 15.561], [1.365, 3.944, 15.558], [3.114, 4.797, 17.631], [-2.082, 6.526, 17.613], [-2.935, 3.934, 17.639], [0.515, 5.659, 17.639], [-0.358, 3.072, 17.644], [0.517, 1.341, 19.709], [-0.349, 7.388, 19.707], [-1.214, 4.8, 19.714], [-2.078, 2.207, 19.709], [1.379, 3.932, 19.706], [3.106, 4.791, 21.776], [-2.076, 6.532, 21.776], [-2.939, 3.94, 21.796], [0.516, 5.664, 21.778], [-0.349, 3.062, 21.786]]}}, {"contact_face": "(001)", "contact_strains_percent": [2.4, 2.4], "area_angstrom2": 74.6, "formula": "Al27As38In32Ti36", "electron_barrier_eV": -0.27, "hole_barrier_eV": 0.52, "interface_energy_J_per_m2": 0.38, "rough_electron_barriers_at_the_semiconductors_upper_and_lower_faces_from_the_field_in_its_middle_eV": [-0.12, -0.42], "k_mesh": [4, 4, 1], "largest_force_eV_per_angstrom": 0.045, "relaxation_settled": true, "thickest_mixed_layer_angstrom": 0.7, "contact_atoms": 63, "contact_atoms_over_3.6_angstrom_from_the_semiconductors": 39, "structure_from_the_learned_potential": {"lattice_angstrom": [[8.638, 0.0, 0.0], [0.0, 8.638, 0.0], [0.087, 2.89, 39.201]], "species": ["Al", "Al", "Al", "Al", "Al", "Al", "Al", "Al", "Al", "Ti", "Ti", "Ti", "Ti", "Ti", "Ti", "Ti", "Ti", "Ti", "As", "As", "As", "As", "As", "In", "In", "Ti", "In", "In", "As", "As", "As", "As", "In", "In", "In", "In", "As", "As", "As", "As", "In", "In", "In", "In", "As", "As", "As", "As", "In", "In", "In", "In", "As", "As", "As", "As", "In", "In", "In", "In", "As", "As", "As", "As", "In", "In", "In", "In", "As", "As", "As", "As", "In", "In", "In", "In", "As", "As", "As", "As", "In", "In", "In", "In", "As", "As", "As", "As", "As", "Ti", "Ti", "Ti", "Ti", "Ti", "Ti", "Ti", "Ti", "Al", "Al", "Al", "Al", "Al", "Al", "Al", "Al", "Al", "Ti", "Ti", "Ti", "Ti", "Ti", "Ti", "Ti", "Ti", "Ti", "Al", "Al", "Al", "Al", "Al", "Al", "Al", "Al", "Al", "Ti", "Ti", "Ti", "Ti", "Ti", "Ti", "Ti", "Ti", "Ti"], "cartesian_positions_angstrom": [[4.959, 0.674, -16.551], [4.933, 3.651, -16.527], [2.03, 0.704, -16.51], [7.856, 0.696, -16.514], [4.949, 6.445, -16.502], [7.853, 6.453, -16.47], [7.845, 3.623, -16.46], [2.042, 3.617, -16.456], [2.056, 6.454, -16.435], [6.322, 2.15, -14.683], [3.538, 2.134, -14.669], [3.539, 7.933, -14.58], [6.397, 7.893, -14.55], [6.322, 5.042, -14.436], [0.586, 2.122, -14.421], [0.649, 7.968, -14.412], [0.661, 5.002, -14.407], [3.53, 5.036, -14.393], [7.564, 0.817, -12.836], [2.326, 0.706, -12.827], [4.897, 3.275, -12.76], [8.004, 6.414, -12.748], [4.835, 6.702, -12.734], [2.064, 3.396, -12.256], [7.669, 3.524, -12.221], [5.128, 0.703, -12.201], [2.131, 6.403, -11.803], [6.488, 6.61, -10.551], [2.107, 8.576, -10.228], [2.223, 4.436, -9.897], [6.266, 0.433, -9.836], [6.66, 4.155, -9.809], [8.635, 0.12, -8.533], [4.118, 8.534, -8.395], [4.352, 4.157, -8.418], [0.134, 4.38, -8.282], [4.32, 6.36, -6.91], [4.29, 2.056, -6.863], [0.008, 6.609, -6.909], [0.028, 2.172, -6.871], [6.478, 2.16, -5.344], [6.478, 6.478, -5.344], [2.16, 2.16, -5.344], [2.16, 6.478, -5.344], [6.478, 4.319, -3.818], [6.478, 0.0, -3.818], [2.16, 4.319, -3.818], [2.16, 0.0, -3.818], [0.0, 0.0, -2.29], [0.0, 4.319, -2.29], [4.319, 0.0, -2.29], [4.319, 4.319, -2.29], [0.0, 2.16, -0.764], [0.0, 6.478, -0.764], [4.319, 2.16, -0.764], [4.319, 6.478, -0.764], [2.16, 6.478, 0.764], [2.16, 2.16, 0.764], [6.478, 6.478, 0.764], [6.478, 2.16, 0.764], [2.16, 0.0, 2.29], [2.16, 4.319, 2.29], [6.478, 0.0, 2.29], [6.478, 4.319, 2.29], [4.319, 4.319, 3.818], [4.319, 0.0, 3.818], [0.0, 4.319, 3.818], [0.0, 0.0, 3.818], [4.319, 6.478, 5.344], [4.319, 2.16, 5.344], [0.0, 6.478, 5.344], [0.0, 2.16, 5.344], [6.478, 2.163, 6.775], [6.478, 6.483, 6.877], [2.159, 2.162, 6.883], [2.159, 6.484, 6.929], [6.473, 4.26, 8.33], [6.47, 0.066, 8.33], [2.148, 0.03, 8.472], [2.154, 4.296, 8.471], [8.537, 0.512, 9.914], [4.394, 0.503, 9.911], [4.398, 3.836, 9.917], [8.545, 3.84, 9.918], [8.083, 6.485, 11.087], [4.858, 6.486, 11.092], [2.152, 0.634, 11.903], [2.156, 3.697, 11.91], [6.472, 2.144, 12.428], [0.25, 2.165, 12.502], [4.058, 2.158, 12.508], [6.474, 4.796, 12.679], [6.469, 8.132, 12.698], [0.533, 5.146, 12.933], [0.54, 7.82, 12.933], [3.762, 7.82, 12.939], [3.774, 5.144, 12.94], [2.151, 0.769, 14.685], [2.152, 3.559, 14.684], [2.153, 6.481, 14.778], [7.885, 0.744, 14.799], [5.065, 3.582, 14.8], [7.886, 3.585, 14.801], [5.062, 0.742, 14.801], [7.818, 6.482, 14.844], [5.133, 6.483, 14.843], [3.578, 7.926, 16.742], [3.579, 5.034, 16.735], [3.589, 2.163, 16.703], [0.732, 7.927, 16.74], [0.73, 5.035, 16.743], [0.723, 2.163, 16.708], [6.474, 7.942, 16.781], [6.472, 5.018, 16.78], [6.474, 2.163, 16.812], [5.012, 0.724, 18.737], [5.021, 6.476, 18.736], [5.011, 3.606, 18.744], [2.156, 0.73, 18.726], [2.155, 6.48, 18.734], [2.16, 3.597, 18.73], [7.938, 0.719, 18.734], [7.924, 6.48, 18.734], [7.933, 3.605, 18.738], [3.58, 7.925, 20.709], [3.579, 5.048, 20.739], [3.582, 2.149, 20.734], [0.72, 7.92, 20.732], [0.716, 5.047, 20.716], [0.724, 2.151, 20.716], [6.48, 7.919, 20.705], [6.481, 5.048, 20.729], [6.485, 2.149, 20.7]]}, "structure_relaxed_in_r2scan": {"lattice_angstrom": [[8.638, 0.0, 0.0], [0.0, 8.638, 0.0], [0.1, 2.863, 39.175]], "species": ["Al", "Al", "Al", "Al", "Al", "Al", "Al", "Al", "Al", "Ti", "Ti", "Ti", "Ti", "Ti", "Ti", "Ti", "Ti", "Ti", "As", "As", "As", "As", "As", "In", "In", "Ti", "In", "In", "As", "As", "As", "As", "In", "In", "In", "In", "As", "As", "As", "As", "In", "In", "In", "In", "As", "As", "As", "As", "In", "In", "In", "In", "As", "As", "As", "As", "In", "In", "In", "In", "As", "As", "As", "As", "In", "In", "In", "In", "As", "As", "As", "As", "In", "In", "In", "In", "As", "As", "As", "As", "In", "In", "In", "In", "As", "As", "As", "As", "As", "Ti", "Ti", "Ti", "Ti", "Ti", "Ti", "Ti", "Ti", "Al", "Al", "Al", "Al", "Al", "Al", "Al", "Al", "Al", "Ti", "Ti", "Ti", "Ti", "Ti", "Ti", "Ti", "Ti", "Ti", "Al", "Al", "Al", "Al", "Al", "Al", "Al", "Al", "Al", "Ti", "Ti", "Ti", "Ti", "Ti", "Ti", "Ti", "Ti", "Ti"], "cartesian_positions_angstrom": [[4.956, 0.706, -16.601], [4.938, 3.681, -16.572], [2.005, 0.73, -16.568], [7.849, 0.727, -16.566], [4.943, 6.462, -16.564], [7.833, 6.481, -16.528], [7.82, 3.654, -16.508], [2.025, 3.648, -16.507], [2.031, 6.484, -16.488], [6.32, 2.163, -14.71], [3.528, 2.167, -14.744], [3.532, 7.957, -14.682], [6.383, 7.922, -14.636], [6.304, 5.077, -14.506], [0.571, 2.166, -14.475], [0.63, 8.01, -14.481], [0.665, 5.028, -14.454], [3.518, 5.064, -14.44], [7.556, 0.787, -12.866], [2.342, 0.759, -12.959], [4.87, 3.288, -12.814], [8.0, 6.419, -12.82], [4.821, 6.79, -12.797], [2.059, 3.438, -12.309], [7.665, 3.53, -12.304], [5.118, 0.718, -12.229], [2.123, 6.517, -11.81], [6.474, 6.615, -10.611], [2.161, 8.687, -10.165], [2.202, 4.456, -9.928], [6.26, 0.428, -9.818], [6.662, 4.142, -9.857], [8.672, 0.094, -8.552], [4.121, 8.493, -8.359], [4.34, 4.133, -8.443], [0.121, 4.366, -8.285], [4.327, 6.321, -6.884], [4.296, 2.044, -6.854], [0.003, 6.595, -6.896], [0.021, 2.152, -6.867], [6.478, 2.16, -5.344], [6.478, 6.478, -5.344], [2.16, 2.16, -5.344], [2.16, 6.478, -5.344], [6.478, 4.319, -3.818], [6.478, 0.0, -3.818], [2.16, 4.319, -3.818], [2.16, 0.0, -3.818], [0.0, 0.0, -2.29], [0.0, 4.319, -2.29], [4.319, 0.0, -2.29], [4.319, 4.319, -2.29], [0.0, 2.16, -0.764], [0.0, 6.478, -0.764], [4.319, 2.16, -0.764], [4.319, 6.478, -0.764], [2.16, 6.478, 0.764], [2.16, 2.16, 0.764], [6.478, 6.478, 0.764], [6.478, 2.16, 0.764], [2.16, 0.0, 2.29], [2.16, 4.319, 2.29], [6.478, 0.0, 2.29], [6.478, 4.319, 2.29], [4.319, 4.319, 3.818], [4.319, 0.0, 3.818], [0.0, 4.319, 3.818], [0.0, 0.0, 3.818], [4.319, 6.478, 5.344], [4.319, 2.16, 5.344], [0.0, 6.478, 5.344], [0.0, 2.16, 5.344], [6.478, 2.162, 6.804], [6.478, 6.48, 6.905], [2.159, 2.162, 6.9], [2.159, 6.481, 6.951], [6.474, 4.256, 8.372], [6.475, 0.068, 8.371], [2.156, 0.033, 8.488], [2.156, 4.291, 8.488], [8.554, 0.539, 9.964], [4.395, 0.536, 9.964], [4.394, 3.793, 9.967], [8.555, 3.795, 9.966], [8.152, 6.486, 11.081], [4.797, 6.484, 11.084], [2.155, 0.676, 12.004], [2.155, 3.653, 12.008], [6.474, 2.154, 12.43], [0.186, 2.166, 12.536], [4.125, 2.163, 12.534], [6.473, 4.818, 12.666], [6.473, 8.131, 12.684], [0.523, 5.136, 12.956], [0.527, 7.828, 12.957], [3.782, 7.829, 12.959], [3.782, 5.137, 12.96], [2.155, 0.754, 14.708], [2.152, 3.578, 14.71], [2.152, 6.48, 14.745], [7.865, 0.748, 14.808], [5.082, 3.582, 14.808], [7.864, 3.584, 14.81], [5.08, 0.747, 14.81], [7.806, 6.48, 14.851], [5.142, 6.481, 14.852], [3.578, 7.93, 16.704], [3.578, 5.034, 16.707], [3.589, 2.166, 16.68], [0.731, 7.932, 16.706], [0.729, 5.036, 16.708], [0.72, 2.165, 16.675], [6.472, 7.937, 16.767], [6.472, 5.027, 16.781], [6.473, 2.164, 16.825], [5.0, 0.722, 18.701], [5.004, 6.479, 18.701], [5.001, 3.607, 18.712], [2.152, 0.725, 18.685], [2.154, 6.482, 18.691], [2.159, 3.603, 18.694], [7.946, 0.717, 18.698], [7.94, 6.487, 18.695], [7.942, 3.61, 18.704], [3.57, 7.925, 20.653], [3.576, 5.056, 20.686], [3.576, 2.14, 20.676], [0.721, 7.924, 20.675], [0.718, 5.061, 20.652], [0.724, 2.155, 20.656], [6.48, 7.922, 20.65], [6.487, 5.058, 20.657], [6.488, 2.151, 20.62]]}}, {"contact_face": "(110)", "contact_strains_percent": [6.2, 2.4], "area_angstrom2": 74.6, "formula": "Al30As38In33Ti37", "electron_barrier_eV": -0.5, "hole_barrier_eV": 0.75, "interface_energy_J_per_m2": 0.29, "k_mesh": [4, 4, 1], "largest_force_eV_per_angstrom": 0.114, "relaxation_settled": true, "thickest_mixed_layer_angstrom": 0.7, "contact_atoms": 67, "contact_atoms_over_3.6_angstrom_from_the_semiconductors": 42, "structure_from_the_learned_potential": {"lattice_angstrom": [[8.638, 0.0, 0.0], [0.0, 8.638, 0.0], [2.173, -0.782, 41.41]], "species": ["Ti", "Ti", "Ti", "Ti", "Ti", "Ti", "Al", "Al", "Al", "Al", "Al", "Al", "Ti", "Ti", "Ti", "Ti", "Ti", "Ti", "As", "As", "As", "As", "As", "In", "In", "In", "In", "In", "As", "As", "As", "As", "In", "In", "In", "In", "As", "As", "As", "As", "In", "In", "In", "In", "As", "As", "As", "As", "In", "In", "In", "In", "As", "As", "As", "As", "In", "In", "In", "In", "As", "As", "As", "As", "In", "In", "In", "In", "As", "As", "As", "As", "In", "In", "In", "In", "As", "As", "As", "As", "In", "In", "In", "In", "Ti", "As", "As", "As", "As", "As", "Ti", "Ti", "Ti", "Ti", "Ti", "Ti", "Al", "Al", "Al", "Al", "Al", "Al", "Ti", "Ti", "Ti", "Ti", "Ti", "Ti", "Al", "Al", "Al", "Al", "Al", "Al", "Ti", "Ti", "Ti", "Ti", "Ti", "Ti", "Al", "Al", "Al", "Al", "Al", "Al", "Ti", "Ti", "Ti", "Ti", "Ti", "Ti", "Al", "Al", "Al", "Al", "Al", "Al"], "cartesian_positions_angstrom": [[2.149, 0.726, -17.406], [6.485, 0.725, -17.406], [6.483, 3.594, -17.403], [2.151, 3.594, -17.403], [6.483, 6.479, -17.376], [2.15, 6.479, -17.376], [4.315, 7.926, -16.125], [4.316, 5.026, -16.12], [-0.003, 2.157, -16.115], [-0.003, 5.043, -16.082], [-0.004, 7.913, -16.085], [4.317, 2.159, -16.067], [2.138, 0.714, -14.642], [6.493, 0.714, -14.642], [2.129, 3.595, -14.637], [6.503, 3.596, -14.637], [6.435, 6.475, -14.511], [2.193, 6.474, -14.51], [4.316, 8.047, -13.613], [4.317, 4.903, -13.606], [8.637, 4.956, -13.528], [8.635, 8.005, -13.53], [0.001, 2.145, -13.401], [4.315, 2.159, -13.189], [6.457, 6.461, -11.658], [2.165, 6.466, -11.657], [2.145, 2.151, -11.333], [6.473, 2.144, -11.326], [2.124, 4.377, -9.951], [6.515, 8.555, -9.952], [2.122, 8.561, -9.955], [6.518, 4.373, -9.951], [4.319, 4.307, -8.419], [4.316, 0.003, -8.421], [-0.0, 8.622, -8.371], [0.001, 4.324, -8.368], [4.32, 6.474, -6.903], [4.32, 2.154, -6.895], [0.001, 6.474, -6.862], [0.001, 2.154, -6.879], [6.478, 2.16, -5.344], [6.478, 6.478, -5.344], [2.16, 2.16, -5.344], [2.16, 6.478, -5.344], [6.478, 4.319, -3.818], [6.478, 0.0, -3.818], [2.16, 4.319, -3.818], [2.16, 0.0, -3.818], [0.0, 0.0, -2.29], [0.0, 4.319, -2.29], [4.319, 0.0, -2.29], [4.319, 4.319, -2.29], [0.0, 2.16, -0.764], [0.0, 6.478, -0.764], [4.319, 2.16, -0.764], [4.319, 6.478, -0.764], [2.16, 6.478, 0.764], [2.16, 2.16, 0.764], [6.478, 6.478, 0.764], [6.478, 2.16, 0.764], [2.16, 0.0, 2.29], [2.16, 4.319, 2.29], [6.478, 0.0, 2.29], [6.478, 4.319, 2.29], [4.319, 4.319, 3.818], [4.319, 0.0, 3.818], [0.0, 4.319, 3.818], [0.0, 0.0, 3.818], [4.319, 6.478, 5.344], [4.319, 2.16, 5.344], [0.0, 6.478, 5.344], [0.0, 2.16, 5.344], [6.478, 2.14, 6.879], [6.479, 6.358, 6.882], [2.159, 2.124, 6.864], [2.159, 6.618, 6.809], [6.469, 8.565, 8.31], [2.164, 4.42, 8.276], [2.15, 8.666, 8.463], [6.484, 4.227, 8.64], [4.406, 8.563, 9.977], [8.526, 8.571, 9.978], [4.086, 4.861, 9.975], [0.244, 4.846, 9.979], [6.484, 4.292, 11.354], [2.168, 1.404, 11.878], [6.484, 1.733, 11.88], [2.159, 7.201, 11.912], [6.486, 6.855, 11.927], [2.168, 4.032, 12.046], [4.45, 8.581, 12.832], [8.523, 8.578, 12.833], [4.241, 5.657, 12.871], [0.09, 5.653, 12.872], [8.634, 2.843, 12.995], [4.337, 2.847, 13.0], [6.487, 4.285, 14.279], [2.168, 1.368, 14.435], [2.167, 7.139, 14.427], [6.486, 1.394, 14.437], [6.488, 7.127, 14.436], [2.167, 4.258, 14.535], [0.01, 8.578, 15.71], [4.328, 8.578, 15.71], [4.345, 5.694, 15.728], [8.631, 5.694, 15.73], [8.638, 2.816, 15.759], [4.338, 2.815, 15.76], [2.168, 1.378, 17.139], [6.487, 1.368, 17.141], [2.168, 4.265, 17.177], [6.487, 4.265, 17.102], [2.168, 7.134, 17.128], [6.487, 7.148, 17.133], [4.337, 2.82, 18.5], [0.002, 2.82, 18.5], [4.338, 5.697, 18.494], [0.0, 5.697, 18.494], [4.322, 8.578, 18.488], [0.016, 8.578, 18.488], [2.169, 1.382, 19.867], [6.488, 1.376, 19.872], [2.169, 4.261, 19.882], [6.488, 4.263, 19.868], [2.169, 7.136, 19.867], [6.488, 7.141, 19.868], [4.333, 2.817, 21.246], [0.007, 2.817, 21.246], [4.328, 5.698, 21.251], [0.011, 5.698, 21.251], [4.33, 8.578, 21.241], [0.01, 8.578, 21.241], [2.169, 1.38, 22.594], [6.488, 1.378, 22.614], [2.169, 4.262, 22.61], [6.488, 4.264, 22.599], [2.169, 7.134, 22.605], [6.488, 7.134, 22.596]]}, "structure_relaxed_in_r2scan": {"lattice_angstrom": [[8.638, 0.0, 0.0], [0.0, 8.638, 0.0], [2.171, -0.779, 41.395]], "species": ["Ti", "Ti", "Ti", "Ti", "Ti", "Ti", "Al", "Al", "Al", "Al", "Al", "Al", "Ti", "Ti", "Ti", "Ti", "Ti", "Ti", "As", "As", "As", "As", "As", "In", "In", "In", "In", "In", "As", "As", "As", "As", "In", "In", "In", "In", "As", "As", "As", "As", "In", "In", "In", "In", "As", "As", "As", "As", "In", "In", "In", "In", "As", "As", "As", "As", "In", "In", "In", "In", "As", "As", "As", "As", "In", "In", "In", "In", "As", "As", "As", "As", "In", "In", "In", "In", "As", "As", "As", "As", "In", "In", "In", "In", "Ti", "As", "As", "As", "As", "As", "Ti", "Ti", "Ti", "Ti", "Ti", "Ti", "Al", "Al", "Al", "Al", "Al", "Al", "Ti", "Ti", "Ti", "Ti", "Ti", "Ti", "Al", "Al", "Al", "Al", "Al", "Al", "Ti", "Ti", "Ti", "Ti", "Ti", "Ti", "Al", "Al", "Al", "Al", "Al", "Al", "Ti", "Ti", "Ti", "Ti", "Ti", "Ti", "Al", "Al", "Al", "Al", "Al", "Al"], "cartesian_positions_angstrom": [[2.151, 0.716, -17.379], [6.479, 0.716, -17.379], [6.482, 3.602, -17.372], [2.148, 3.602, -17.372], [6.48, 6.479, -17.332], [2.15, 6.479, -17.332], [4.315, 7.917, -16.111], [4.315, 5.034, -16.108], [-0.004, 2.155, -16.133], [-0.004, 5.053, -16.088], [-0.004, 7.907, -16.092], [4.315, 2.16, -16.078], [2.145, 0.69, -14.658], [6.485, 0.69, -14.658], [2.132, 3.622, -14.647], [6.498, 3.622, -14.647], [6.442, 6.475, -14.505], [2.188, 6.475, -14.505], [4.315, 8.018, -13.6], [4.315, 4.931, -13.599], [8.634, 4.974, -13.536], [8.634, 8.0, -13.534], [-0.003, 2.136, -13.451], [4.316, 2.158, -13.215], [6.466, 6.469, -11.661], [2.167, 6.47, -11.661], [2.144, 2.152, -11.404], [6.488, 2.152, -11.404], [2.124, 4.367, -9.957], [6.512, 8.576, -9.958], [2.123, 8.576, -9.958], [6.512, 4.367, -9.958], [4.318, 4.303, -8.439], [4.318, 0.009, -8.44], [-0.001, 8.628, -8.385], [-0.001, 4.324, -8.385], [4.319, 6.475, -6.901], [4.319, 2.156, -6.885], [-0.0, 6.476, -6.856], [-0.0, 2.157, -6.87], [6.478, 2.16, -5.344], [6.478, 6.478, -5.344], [2.16, 2.16, -5.344], [2.16, 6.478, -5.344], [6.478, 4.319, -3.818], [6.478, 0.0, -3.818], [2.16, 4.319, -3.818], [2.16, 0.0, -3.818], [0.0, 0.0, -2.29], [0.0, 4.319, -2.29], [4.319, 0.0, -2.29], [4.319, 4.319, -2.29], [0.0, 2.16, -0.764], [0.0, 6.478, -0.764], [4.319, 2.16, -0.764], [4.319, 6.478, -0.764], [2.16, 6.478, 0.764], [2.16, 2.16, 0.764], [6.478, 6.478, 0.764], [6.478, 2.16, 0.764], [2.16, 0.0, 2.29], [2.16, 4.319, 2.29], [6.478, 0.0, 2.29], [6.478, 4.319, 2.29], [4.319, 4.319, 3.818], [4.319, 0.0, 3.818], [0.0, 4.319, 3.818], [0.0, 0.0, 3.818], [4.319, 6.478, 5.344], [4.319, 2.16, 5.344], [0.0, 6.478, 5.344], [0.0, 2.16, 5.344], [6.478, 2.154, 6.886], [6.478, 6.368, 6.9], [2.16, 2.115, 6.869], [2.159, 6.575, 6.849], [6.478, 8.587, 8.314], [2.162, 4.365, 8.33], [2.159, 8.656, 8.454], [6.481, 4.247, 8.546], [4.412, 8.637, 10.0], [8.543, 8.639, 10.001], [4.12, 4.482, 10.054], [0.206, 4.467, 10.054], [6.483, 4.323, 11.433], [2.165, 1.422, 11.928], [6.483, 1.754, 11.925], [2.166, 7.177, 11.939], [6.488, 6.883, 11.933], [2.167, 4.147, 12.132], [4.428, 8.622, 12.844], [8.543, 8.622, 12.844], [4.272, 5.714, 12.915], [0.062, 5.713, 12.916], [8.633, 2.892, 13.01], [4.336, 2.892, 13.014], [6.486, 4.308, 14.285], [2.166, 1.372, 14.469], [2.167, 7.155, 14.455], [6.486, 1.408, 14.453], [6.486, 7.153, 14.436], [2.167, 4.283, 14.592], [0.004, 8.581, 15.709], [4.33, 8.581, 15.709], [4.365, 5.709, 15.741], [8.607, 5.709, 15.742], [8.626, 2.816, 15.772], [4.345, 2.816, 15.773], [2.167, 1.377, 17.154], [6.486, 1.367, 17.159], [2.167, 4.265, 17.208], [6.486, 4.263, 17.105], [2.167, 7.13, 17.151], [6.486, 7.151, 17.148], [4.337, 2.817, 18.508], [-0.003, 2.816, 18.508], [4.338, 5.695, 18.508], [-0.003, 5.695, 18.509], [4.326, 8.576, 18.488], [0.008, 8.576, 18.488], [2.167, 1.374, 19.87], [6.486, 1.378, 19.879], [2.167, 4.26, 19.896], [6.486, 4.261, 19.873], [2.167, 7.134, 19.874], [6.486, 7.133, 19.876], [4.332, 2.818, 21.259], [0.003, 2.818, 21.259], [4.328, 5.696, 21.267], [0.007, 5.696, 21.267], [4.334, 8.576, 21.247], [0.001, 8.575, 21.247], [2.167, 1.378, 22.585], [6.486, 1.378, 22.61], [2.167, 4.264, 22.612], [6.486, 4.264, 22.598], [2.167, 7.131, 22.602], [6.486, 7.131, 22.598]]}}], "notes_on_the_results": {"notes": ["in cells 1, 2 and 3 the two interfaces together are rich in the semiconductor's anions, as the search could choose among a face's endings and add atoms; a real contact with fewer to draw on could have another barrier", "at electron barriers under 0.11 eV the Fermi level is inside r²SCAN's own conduction band, whose electrons may hold the barrier up", "the search could add or remove atoms at the chemical potentials given, as if from a reservoir, and the interface energy includes what that gained; had the two crystals been their only source, with pure elements left over, the same cells would give 1.06 J/m², or less if those elements reacted in turn"]}, "run_times": ["structure search with the learned potential PET-MAD, 3 runs (73 to 138 atoms): 422 to 909 s each on 16 vCPUs (AMD EPYC).", "r²SCAN relaxation in our DFT code, 3 runs (73 to 138 atoms): 58 to 215 s each on 16 vCPUs (AMD EPYC).", "r²SCAN single point in our DFT code (73 atoms): 187 s on 16 vCPUs (Intel Xeon).", "r²SCAN single point in our DFT code, 2 runs (133 to 138 atoms): 220 to 237 s each on 16 vCPUs (AMD EPYC)."]}